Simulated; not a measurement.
{"series": "Loss of F from InFₙCl₃₋ₙ as a radical, in the gas", "what_changes": "the number of F ligands, n", "about": "These values are gathered from the members' own records, and the series may have further members that aren't given here. A pair of members is compared in the methods that have both. The methods disagree on it if two put it in opposite orders, each by more than any stated margin, and it's otherwise too close to tell if one is within that margin. Signs are counted likewise. A percentage is null where the mean size is within the margin. Agreement between methods doesn't show that they're right.", "quantities": [{"quantity": "the reaction's enthalpy at 298 K, in kJ/mol", "methods_and_checks": ["Single points, in Gaussian bases, on PBE0-D3(BJ) structures, with shared vibrational and spin–orbit terms. CCSD(T) is in a triple-zeta basis, with MP2's correction to quadruple zeta. A member may never have been made. The check that follows covers only the members that are marked as within it. On 36 measured main-group bond enthalpies (nearly all to H, halogens or alkyls, and none of them to Ga or In), ωB97M-V is off by a mean of 10 kJ/mol (3.1%), and passes the marks that were set beforehand."], "members": [{"member": "InFCl2", "ωB97M-V": 439.1, "PBE0-D3(BJ)": 420.9, "r²SCAN-D4": 431.3, "ωB97M(2)": 439.1, "CCSD(T)": 435.6}, {"member": "InF2Cl", "ωB97M-V": 433.4, "PBE0-D3(BJ)": 416.0, "r²SCAN-D4": 425.6, "ωB97M(2)": 432.6, "CCSD(T)": 431.1}, {"member": "InF3", "ωB97M-V": 425.8, "PBE0-D3(BJ)": 409.1, "r²SCAN-D4": 417.9, "ωB97M(2)": 424.4, "CCSD(T)": 424.9}], "agreement": {"margin": 4.0, "all methods": {"on_each_member's_sign": {"agree": 3, "disagree": 0}, "on_each_pair's_order": {"agree": 3, "disagree": 0}}, "PBE0-D3(BJ) against ωB97M-V": {"on_each_member's_sign": {"agree": 3, "disagree": 0}, "on_each_pair's_order": {"agree": 3, "disagree": 0}, "mean_difference": -17.4, "mean_absolute_difference_as_percent_of_the_mean_size": 4.0, "mean_absolute_difference_in_changes_between_members_as_percent_of_their_mean_size": 11.3}, "r²SCAN-D4 against ωB97M-V": {"on_each_member's_sign": {"agree": 3, "disagree": 0}, "on_each_pair's_order": {"agree": 3, "disagree": 0}, "mean_difference": -7.83, "mean_absolute_difference_as_percent_of_the_mean_size": 1.8, "mean_absolute_difference_in_changes_between_members_as_percent_of_their_mean_size": 0.8}, "ωB97M(2) against ωB97M-V": {"on_each_member's_sign": {"agree": 3, "disagree": 0}, "on_each_pair's_order": {"agree": 3, "disagree": 0}, "mean_difference": -0.733, "mean_absolute_difference_as_percent_of_the_mean_size": 0.2, "mean_absolute_difference_in_changes_between_members_as_percent_of_their_mean_size": 10.5}, "CCSD(T) against ωB97M-V": {"on_each_member's_sign": {"agree": 3, "disagree": 0}, "on_each_pair's_order": {"agree": 3, "disagree": 0}, "mean_difference": -2.23, "mean_absolute_difference_as_percent_of_the_mean_size": 0.5, "mean_absolute_difference_in_changes_between_members_as_percent_of_their_mean_size": 19.5}}}, {"quantity": "the length of the bond that breaks, in Å", "methods_and_checks": ["Relaxed in PBE0-D3(BJ), in the DFT code. On 33 measured gas-phase bond lengths, PBE0-D3(BJ) is off by a mean of 0.009 Å (0.5%), and passes the marks that were set beforehand."], "members": [{"member": "InFCl2", "PBE0-D3(BJ)": 1.927}, {"member": "InF2Cl", "PBE0-D3(BJ)": 1.923}, {"member": "InF3", "PBE0-D3(BJ)": 1.919}]}]}